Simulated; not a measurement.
{"formula": "BaNi2(AsO4)2", "space_group": "R-3", "property": "Raman spectrum", "method": {"name": "harmonic modes at Γ, from force constants by displacements in r²SCAN+U, and Raman tensors by perturbation theory in PBEsol, with Placzek's formula for a powder's areas at 532 nm and 300 K, off resonance", "program": "The DFT code, with our own scripts for the modes, their symmetries and their areas", "known_error": "In our tests on 11 magnets with a gap, ten of them with a U, half of 62 measured Raman lines were met within 1.2%, and nine in ten within 3.8%."}, "notes": ["Strongest means of largest area. Widths aren't calculated, and a narrow line may stand taller.", "At third order the DFT code takes a magnet only in a GGA without a U, whose gap is usually far too narrow, and the response may then be several times too large. So the lines' areas, the permittivity and any longitudinal frequency are unsettled, and nothing that rests on them counts as a value.", "Only a few kinds of bond are examined in naming a mode's motion, so it may also stretch others.", "The magnetic order has less symmetry than the atoms, and the modes are averaged over its domains, so any splitting that it causes is left out.", "Scattering by magnons is left out.", "The remaining notes are on the crystal's structure and ground state.", "In our tests on oxides of divalent Mn or Ni, the gap in r²SCAN with a U was mostly too narrow, by up to 1.8 eV.", "r²SCAN+U can choose the wrong magnetic order, or give one to a crystal that really has none."], "caution": "Some of these results are doubtful; see the notes after them.", "structure": {"cell": {"a": 4.961, "c": 23.678}, "sites": [["Ba", "3a", 0, 0, 0], ["Ni", "6c", 0, 0, 0.1688], ["As", "6c", 0, 0, 0.4268], ["O", "6c", 0, 0, 0.3566], ["O", "18f", 0.01, 0.3341, 0.1157]], "relaxed_in": "r²SCAN+U (U = 2.4 eV on Ni)", "starting_structure": "a measured one from the Crystallography Open Database"}, "values": {"lines_allowed_by_symmetry": 12, "strongest_line_cm-1": null, "strongest_line_percent_of_area": null, "strongest_line_efficiency_1e-9_per_cm_per_sr": null, "total_efficiency_1e-9_per_cm_per_sr": null, "lines": [{"frequency_cm-1": 154, "symmetry": "Eg", "area_percent_of_strongest": null, "kinetic_energy_and_motion": "As 57%, O 42%; shifts AsO₄ groups"}, {"frequency_cm-1": 178, "symmetry": "Ag", "area_percent_of_strongest": null, "kinetic_energy_and_motion": "Ni 89%"}, {"frequency_cm-1": 190, "symmetry": "Eg", "area_percent_of_strongest": null, "kinetic_energy_and_motion": "O 68%, Ni 27%; turns AsO₄ groups"}, {"frequency_cm-1": 201, "symmetry": "Ag", "area_percent_of_strongest": null, "kinetic_energy_and_motion": "As 72%, O 28%; shifts AsO₄ groups"}, {"frequency_cm-1": 270, "symmetry": "Eg", "area_percent_of_strongest": null, "kinetic_energy_and_motion": "Ni 61%, O 38%"}, {"frequency_cm-1": 373, "symmetry": "Eg", "area_percent_of_strongest": null, "kinetic_energy_and_motion": "O 89%; bends AsO₄ groups"}, {"frequency_cm-1": 393, "symmetry": "Ag", "area_percent_of_strongest": null, "kinetic_energy_and_motion": "O 89%; turns AsO₄ groups"}, {"frequency_cm-1": 444, "symmetry": "Ag", "area_percent_of_strongest": null, "kinetic_energy_and_motion": "O 94%; bends AsO₄ groups"}, {"frequency_cm-1": 450, "symmetry": "Eg", "area_percent_of_strongest": null, "kinetic_energy_and_motion": "O 78%, As 19%; bends AsO₄ groups"}, {"frequency_cm-1": 763, "symmetry": "Eg", "area_percent_of_strongest": null, "kinetic_energy_and_motion": "O 85%, As 15%; stretches As–O antisymmetrically"}, {"frequency_cm-1": 805, "symmetry": "Ag", "area_percent_of_strongest": null, "kinetic_energy_and_motion": "O 99%; stretches As–O symmetrically"}, {"frequency_cm-1": 904, "symmetry": "Ag", "area_percent_of_strongest": null, "kinetic_energy_and_motion": "O 79%, As 21%; stretches As–O antisymmetrically"}], "optical_modes_by_where_symmetry_allows_them": {"Raman": "6Ag + 6Eg", "infrared": "6Au + 6Eu"}, "mean_electronic_permittivity_in_PBEsol": null}, "ground_state": {"method": "r²SCAN+U", "program": "dft", "energy_above_hull_meV_per_atom": 0, "magnetic_order": "antiferromagnetic"}, "notes_on_the_results": {"notes": ["By the unsettled areas, the line of largest area, at 805 cm⁻¹ and of symmetry Ag, has an efficiency of 1508 × 10⁻⁹ per cm and steradian, and 68% of the area of all the lines. Together, they have 2217 × 10⁻⁹ per cm and steradian.", "In the vibration at 805 cm⁻¹, with the largest move of an atom taken as 0.1 Å, the first-order changes of length include +0.04 to +0.10 Å for As–O (1.66 to 1.71 Å long, and changing most at 1.71) and −0.07 to −0.06 Å for Ni–O (2.06 Å long).", "For the three strongest lines by the unsettled areas, the sites with at least 15% of the kinetic energy are: O2 (91%) in the Ag line at 805 cm⁻¹; O2 (69%) and As (19%) in the Eg line at 450 cm⁻¹; As (72%) and O1 (15%) in the Ag line at 201 cm⁻¹. An element's sites are numbered in the structure's order.", "With a least direct gap of only 1.41 eV in PBEsol, the Raman strengths are rough, and in our test a gap of 1.2 eV gave ZnO the wrong strongest line. They grow fast as a gap narrows, so any error in the gap shows in them, and a laser of 2.33 eV that is near the real gap, or above it, gives other strengths, by resonance.", "A separate calculation of its harmonic spectrum, by frozen waves, found no imaginary mode at its own wavevectors."]}, "run_times": {"this_property": ["r²SCAN+U finite-difference Γ-point phonons with their ground state (26 atoms, 36 k-points, spin-polarised): 8.8 min on 16 vCPUs (AMD EPYC).", "PBEsol single point, 2 runs (26 atoms, spin-polarised): 8 s (36 k-points) and 23 s (128 k-points) on 16 vCPUs (AMD EPYC).", "PBEsol DFPT Raman tensors and χ⁽²⁾ with their ground state (26 atoms, 45 k-points, 96-point k-mesh for the field's response in a reduced basis, spin-polarised): 77 min on 16 vCPUs (AMD EPYC).", "PBEsol single point with band energies, 3 runs (26 atoms, 128 k-points, spin-polarised): from 37 s (bands at 53 k-points) to 72 s (bands at 137 k-points) on 16 vCPUs (AMD EPYC), summing to 2.5 min.", "Together these used 24 vCPU-hours."]}}